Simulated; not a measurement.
{"material": "amorphous SiO₂/largely crystalline HfO₂ with an oxide layer of 50% Dy and 50% Ga", "family": "dipole layers between amorphous silica and largely crystalline hafnia", "design": {"dopant": "Ga", "codopant": "Dy", "share": 50}, "added_cations_1e14_per_cm2": {"Dy": 3.63, "Ga": 3.63}, "method": "Learned potentials made this structure. NEP89 quenched the two films, and PET-MAD relaxed them, and then, with every mass set to 25 u, melted the middle of the stack at 5000 K, held it at 3200 K for 4.5 ps, cooled it to 1400 K in 9 ps and then to 100 K, and relaxed it. r²SCAN in our DFT code at 500 eV (PAW, Γ point, dipole correction) then relaxed it for up to 12 steps, towards 0.12 eV/Å. Atoms tagged 0 stayed where the potentials put them, and those tagged 2 moved as one body. The undoped stacks' and crystalline oxides' values were calculated beforehand in our DFT code, with the same PAW files. A threshold shift is the vacuum step of a blank, which is the same stack with a layer of HfO₂, less this stack's. The learned potential is poor for open 4f shells, so it melted Y in place of Dy, and only the DFT relaxation tells the two apart. There Dy is trivalent, with its 4f electrons held in the core, so their levels are left out of the gap.", "check_against_measurements": "This method missed its check: for six elements, differences between mean shifts were 0.32 V off, where 0.25 was allowed and predicting no change gives 0.44. That supports a large change's direction, and not its size. The other quantities are unchecked. Measured with Dy alone, in other stacks: about −0.25 V from a 1 nm cap, of which an unknown share reached the interface (Van Elshocht et al., Journal of Vacuum Science and Technology B 27, 209, 2009). No measured shift was compared for Ga.", "limits": "There is no silicon channel, gate metal or fixed charge, and the layer was put at the interface by hand. The potentials have no explicit long-range electrostatics. PET-MAD's energies favour large dipoles more than r²SCAN's do, so it probably exaggerates differences between layers. The slab's free faces can set its gap. The melt's height is fixed by an assumed volume for each oxide, which the added thickness mostly repeats.", "note": "This is one small glass. Its step scatters from glass to glass by 0.6 to 1.2 V, depending on the layer, so only the mean of many is a prediction. A state's shares are as our DFT code divides it among the atoms, and another division would give other shares.", "caution": "Some of these results are doubtful; see the notes after them.", "zero_of_the_shifts": "The blank only adds HfO₂ to HfO₂, which should shift nothing, yet its vacuum step lies 0.26 ± 0.05 V from that of the stack with no layer, for an unknown cause. So the zero of these shifts is unsure by about that much, and those from the blank were mostly more negative than the measured ones. This layer's mean shift is negative from the blank and positive from the stack with no layer, so the calculation doesn't show which way it moves a threshold.", "threshold_shift_of_all_cells_V": {"mean": -0.204, "standard_error": 0.069, "cells": 127, "mean_from_the_stack_with_no_layer": 0.061}, "r2SCAN": {"vacuum_step_hafnia_less_silica_eV": -1.556, "slab_gap_eV": 3.863, "highest_filled_state_shares": {"Si": 0.03, "O": 0.95, "Hf": 0.0, "Dy": 0.01, "Ga": 0.01}, "lowest_empty_state_shares": {"Si": 0.0, "O": 0.44, "Hf": 0.53, "Dy": 0.01, "Ga": 0.01}, "threshold_shift_V": -0.284, "largest_force_left_eV_per_angstrom": 0.577, "dopants": {"Dy": {"effective_coordination_number": 5.94, "oxygen_bond_angstrom": 2.313, "share_of_its_oxygens_on_Si": 0.48, "share_of_its_oxygens_on_Hf": 0.48}, "Ga": {"effective_coordination_number": 4.08, "oxygen_bond_angstrom": 1.876, "share_of_its_oxygens_on_Si": 0.41, "share_of_its_oxygens_on_Hf": 0.47}}, "Si_O_Si_bridges": 42, "oxygens_on_one_Si": 12, "O_O_bonds": 0}, "structure_from_the_learned_potentials": {"cell_angstrom": [10.5, 10.5, 29.0], "elements": "Si O O O O Si Si O O O Si O Si O O Si Si O Si Si O O O O O O O Si O O Si O O O O O O O Si O Si Si O O Si O Si O O O O Si O O O O Si O O O Si O O Si O O Si O O Si Si Si O O O O Hf O O Hf Hf O O O O O Hf O O O O O Hf O O O Hf O O O O O O Hf O O Hf Hf Hf O O O O O Hf O O Hf Hf Hf O O Hf O O Hf O O O O Hf Hf O O Hf O Hf O Hf Hf O Hf Hf O O O O O O Dy Dy Dy Ga O O O O O Ga Ga Ga O Dy O", "tags": "11111010010010001101010101001101001111001001101010010010000111100101101111211121121112111212112221221111212212122111111222222121212211222212222211111111111111111111", "positions_angstrom": [[8.606, 8.565, 14.733], [6.577, 7.85, 12.055], [2.043, 4.838, 15.388], [10.132, 4.838, 14.945], [8.697, 6.429, 11.12], [1.683, 9.349, 6.009], [9.056, 7.083, 9.626], [3.358, 4.165, 8.605], [4.925, 0.256, 5.767], [8.536, 8.548, 10.254], [9.61, 0.079, 6.194], [5.833, 0.377, 8.234], [2.13, 1.236, 10.81], [0.012, 7.313, 8.886], [5.95, 8.423, 5.437], [5.747, 9.278, 8.503], [8.002, 2.159, 10.121], [1.084, 2.452, 11.047], [7.364, 8.308, 6.281], [6.274, 1.112, 12.26], [2.105, 6.207, 7.852], [7.838, 4.857, 13.2], [8.967, 1.576, 6.015], [7.689, 0.74, 12.929], [4.511, 8.769, 7.558], [5.458, 8.925, 10.001], [7.072, 8.589, 7.865], [4.584, 9.181, 5.964], [9.12, 1.199, 10.828], [2.622, 0.624, 12.215], [1.116, 0.447, 8.314], [6.551, 1.663, 10.744], [8.209, 4.13, 6.706], [3.106, 8.949, 5.286], [8.837, 8.454, 13.07], [1.602, 3.727, 13.129], [5.387, 10.258, 12.247], [3.179, 5.77, 12.54], [8.014, 2.541, 6.938], [8.266, 6.064, 8.606], [8.156, 7.861, 11.738], [0.682, 6.831, 7.481], [0.907, 7.991, 6.402], [10.289, 0.327, 13.271], [5.355, 8.786, 11.593], [1.533, 2.036, 8.299], [9.211, 1.182, 12.478], [8.243, 2.182, 8.509], [1.705, 4.855, 10.335], [2.145, 10.183, 7.321], [6.48, 2.259, 6.53], [0.958, 3.9, 14.605], [10.131, 0.107, 7.751], [10.202, 5.732, 6.825], [8.215, 9.94, 15.466], [7.892, 6.78, 6.112], [8.597, 5.654, 7.056], [3.987, 2.076, 7.339], [8.492, 9.428, 5.874], [10.24, 4.758, 11.806], [1.111, 3.984, 11.568], [3.391, 6.659, 10.057], [8.126, 3.677, 10.695], [5.31, 1.259, 6.971], [0.48, 10.253, 5.315], [3.403, 1.874, 9.98], [3.064, 2.584, 8.537], [1.396, 0.088, 9.885], [3.975, 8.197, 12.096], [2.675, 5.5, 9.172], [2.9, 7.06, 11.597], [8.783, 4.145, 12.107], [4.771, 5.518, 15.068], [7.424, 7.522, 15.131], [2.052, 9.289, 21.9], [8.962, 8.185, 17.899], [4.003, 9.393, 18.418], [2.274, 7.482, 14.89], [9.05, 9.289, 21.899], [2.144, 1.309, 16.173], [2.016, 6.947, 19.62], [3.802, 8.963, 23.713], [3.903, 7.938, 19.762], [2.686, 10.496, 14.76], [0.402, 0.202, 19.868], [2.047, 1.316, 21.699], [0.368, 4.149, 18.47], [0.297, 5.411, 20.098], [3.783, 5.434, 20.072], [5.551, 4.037, 21.899], [5.12, 2.902, 17.718], [9.052, 4.041, 21.902], [5.672, 6.726, 19.591], [2.039, 2.964, 17.894], [3.8, 1.27, 23.653], [0.3, 6.522, 23.663], [3.802, 10.402, 22.182], [7.287, 2.193, 19.82], [7.301, 6.521, 23.658], [2.052, 4.041, 21.897], [7.32, 5.529, 20.006], [7.234, 8.086, 19.713], [3.779, 0.158, 20.078], [5.455, 1.722, 19.419], [0.304, 3.711, 23.712], [5.677, 8.163, 17.582], [5.55, 7.816, 23.289], [0.3, 10.404, 22.183], [6.047, 6.566, 16.16], [7.3, 3.711, 23.714], [9.483, 2.776, 17.854], [0.3, 8.964, 23.712], [9.048, 1.317, 21.702], [3.734, 2.813, 19.892], [3.714, 4.266, 18.408], [5.134, 5.679, 17.908], [0.438, 2.753, 19.972], [9.17, 1.709, 19.531], [9.014, 6.722, 19.472], [9.05, 7.817, 23.289], [9.052, 6.568, 21.705], [3.802, 6.521, 23.661], [5.55, 2.565, 23.288], [5.548, 1.316, 21.702], [0.3, 1.271, 23.655], [2.14, 1.573, 19.593], [7.299, 8.962, 23.713], [7.161, 4.994, 16.179], [5.548, 6.564, 21.705], [2.963, 0.571, 17.87], [9.051, 2.566, 23.288], [2.05, 7.818, 23.292], [10.154, 8.178, 15.144], [9.737, 5.698, 17.822], [0.301, 5.156, 22.19], [5.552, 9.287, 21.897], [3.802, 5.154, 22.187], [7.302, 1.27, 23.659], [0.052, 9.406, 18.31], [7.301, 5.153, 22.187], [2.05, 6.568, 21.708], [2.051, 2.566, 23.285], [7.302, 10.404, 22.185], [3.801, 3.712, 23.712], [3.584, 2.37, 15.162], [7.686, 2.666, 15.283], [5.839, 10.492, 18.467], [0.654, 2.477, 15.334], [2.016, 5.582, 18.081], [0.718, 6.596, 16.149], [1.241, 9.115, 13.549], [9.172, 1.268, 15.998], [3.642, 1.207, 13.633], [0.514, 0.195, 16.814], [9.282, 2.76, 12.92], [8.687, 0.143, 18.332], [0.211, 7.926, 19.804], [2.001, 8.458, 18.067], [8.336, 4.368, 14.9], [7.315, 9.236, 18.198], [3.154, 5.985, 14.319], [5.326, 2.001, 13.271], [5.594, 3.296, 15.463], [1.494, 7.776, 11.878]]}, "structure_after_r2SCAN": {"cell_angstrom": [10.5, 10.5, 29.0], "elements": "Si O O O O Si Si O O O Si O Si O O Si Si O Si Si O O O O O O O Si O O Si O O O O O O O Si O Si Si O O Si O Si O O O O Si O O O O Si O O O Si O O Si O O Si O O Si Si Si O O O O Hf O O Hf Hf O O O O O Hf O O O O O Hf O O O Hf O O O O O O Hf O O Hf Hf Hf O O O O O Hf O O Hf Hf Hf O O Hf O O Hf O O O O Hf Hf O O Hf O Hf O Hf Hf O Hf Hf O O O O O O Dy Dy Dy Ga O O O O O Ga Ga Ga O Dy O", "tags": "11111010010010001101010101001101001111001001101010010010000111100101101111211121121112111212112221221111212212122111111222222121212211222212222211111111111111111111", "positions_angstrom": [[8.956, 8.39, 14.529], [6.512, 7.646, 11.951], [2.355, 4.73, 15.307], [10.476, 4.647, 14.752], [8.795, 6.425, 11.129], [1.683, 9.349, 6.009], [9.065, 7.067, 9.616], [3.358, 4.165, 8.605], [4.925, 0.256, 5.767], [8.434, 8.51, 10.183], [9.61, 0.079, 6.194], [5.833, 0.377, 8.234], [2.222, 1.207, 10.77], [0.012, 7.313, 8.886], [5.95, 8.423, 5.437], [5.747, 9.278, 8.503], [8.147, 1.911, 10.09], [1.158, 2.41, 10.989], [7.364, 8.308, 6.281], [6.549, 0.898, 12.168], [2.105, 6.207, 7.852], [7.893, 4.354, 13.35], [8.967, 1.576, 6.015], [7.937, 0.595, 12.9], [4.511, 8.769, 7.558], [5.443, 8.971, 10.016], [7.072, 8.589, 7.865], [4.584, 9.181, 5.964], [9.347, 1.016, 10.778], [2.792, 0.606, 12.148], [1.116, 0.447, 8.314], [6.773, 1.183, 10.595], [8.209, 4.13, 6.706], [3.106, 8.949, 5.286], [8.684, 8.572, 12.933], [1.857, 3.821, 12.934], [5.57, 10.11, 12.386], [3.642, 5.742, 12.532], [8.014, 2.541, 6.938], [8.266, 6.064, 8.606], [8.102, 7.807, 11.656], [0.682, 6.831, 7.481], [0.907, 7.991, 6.402], [10.51, 0.121, 13.314], [5.362, 8.714, 11.584], [1.533, 2.036, 8.299], [9.471, 0.955, 12.434], [8.243, 2.182, 8.509], [1.654, 4.895, 10.294], [2.145, 10.183, 7.321], [6.48, 2.259, 6.53], [1.355, 3.78, 14.459], [10.131, 0.107, 7.751], [10.202, 5.732, 6.825], [8.558, 9.569, 15.643], [7.892, 6.78, 6.112], [8.597, 5.654, 7.056], [3.987, 2.076, 7.339], [8.492, 9.428, 5.874], [10.193, 4.591, 11.767], [1.124, 3.947, 11.483], [3.481, 6.591, 10.054], [8.1, 3.347, 10.847], [5.31, 1.259, 6.971], [0.48, 10.253, 5.315], [3.474, 1.86, 9.944], [3.064, 2.584, 8.537], [1.464, 0.058, 9.868], [3.916, 8.269, 12.06], [2.675, 5.5, 9.172], [3.04, 6.921, 11.617], [8.864, 3.806, 12.192], [5.136, 5.322, 15.004], [8.099, 7.115, 14.997], [2.953, 9.204, 21.622], [10.284, 7.873, 17.401], [4.818, 9.245, 18.101], [2.605, 7.384, 14.843], [9.952, 9.204, 21.621], [2.779, 1.207, 15.986], [2.93, 6.808, 19.357], [4.703, 8.878, 23.435], [4.844, 7.85, 19.523], [3.357, 10.369, 14.582], [1.293, 0.094, 19.601], [2.949, 1.231, 21.421], [1.237, 3.988, 18.2], [1.152, 5.294, 19.805], [4.65, 5.334, 19.834], [6.452, 3.952, 21.621], [5.842, 2.733, 17.391], [9.953, 3.956, 21.624], [6.546, 6.618, 19.341], [2.876, 2.795, 17.617], [4.702, 1.185, 23.375], [1.201, 6.437, 23.386], [4.704, 10.317, 21.904], [8.163, 1.929, 19.473], [8.202, 6.436, 23.38], [2.953, 3.956, 21.619], [8.219, 5.488, 19.786], [8.141, 7.876, 18.85], [4.713, 0.098, 19.78], [6.301, 1.568, 19.062], [1.205, 3.626, 23.434], [6.15, 8.091, 17.03], [6.452, 7.732, 23.011], [1.201, 10.319, 21.905], [6.526, 6.363, 15.943], [8.201, 3.626, 23.436], [10.42, 2.479, 17.531], [1.201, 8.88, 23.434], [9.95, 1.232, 21.424], [4.605, 2.71, 19.634], [4.539, 4.126, 18.17], [5.943, 5.573, 17.758], [1.287, 2.636, 19.706], [10.062, 1.494, 19.222], [9.939, 6.58, 19.132], [9.952, 7.732, 23.012], [9.953, 6.483, 21.427], [4.704, 6.436, 23.383], [6.452, 2.48, 23.01], [6.45, 1.231, 21.424], [1.202, 1.186, 23.377], [3.018, 1.462, 19.347], [8.2, 8.877, 23.435], [7.572, 4.726, 16.07], [6.45, 6.479, 21.427], [3.614, 0.38, 17.633], [9.952, 2.481, 23.01], [2.951, 7.733, 23.015], [10.538, 8.108, 14.602], [10.382, 5.338, 17.59], [1.203, 5.071, 21.912], [6.453, 9.202, 21.619], [4.703, 5.07, 21.91], [8.203, 1.185, 23.382], [1.063, 9.237, 18.041], [8.203, 5.068, 21.909], [2.951, 6.483, 21.43], [2.952, 2.481, 23.007], [8.204, 10.319, 21.908], [4.702, 3.627, 23.435], [4.057, 2.337, 14.897], [8.213, 2.299, 15.33], [6.675, 10.37, 18.044], [1.208, 2.296, 15.084], [2.871, 5.394, 17.894], [0.816, 6.537, 15.838], [1.778, 9.035, 13.472], [9.869, 0.992, 15.742], [4.056, 1.122, 13.407], [1.254, -0.125, 16.361], [9.613, 2.508, 12.914], [9.596, -0.138, 18.061], [1.106, 7.799, 19.586], [2.933, 8.314, 17.878], [8.803, 4.008, 14.98], [8.143, 9.197, 17.504], [3.509, 5.88, 14.323], [5.681, 1.995, 12.993], [6.132, 3.144, 15.074], [1.59, 7.472, 11.96]]}, "notes_on_the_results": {"known_limit": "Where our DFT code holds a lanthanide's 4f shell in the core, it uses pslibrary's PAW files with an added f projector. That projector was set by agreement with VASP, so a repeat in VASP isn't wholly independent. "}, "run_times": ["melt and quench of 2 cells with the learned potential PET-MAD, 64 runs (164 atoms): 2,379 to 7,115 s each on 4 vCPUs (AMD EPYC, Intel Xeon).", "r²SCAN relaxation in our DFT code, 128 runs (164 atoms): 133 to 1,207 s each on 16 vCPUs (AMD EPYC, Intel Xeon).", "HSE06 single point in our DFT code, 4 runs (164 atoms): 446 to 975 s each on 16 vCPUs (AMD EPYC, Intel Xeon)."]}